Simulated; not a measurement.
{"material": "amorphous C₅₀H₃₁Si₁₉ at 1.668 g/cm³", "nominal_atomic_percent": {"C": 50.0, "H": 31.0, "Si": 19.0}, "how_its_cells_were_made": "Learned potentials (NEPs) cooled 6 melts of about 129 atoms (starting temperature 3400 to 3800 K) at 7.9 to 130 K/ps, at the stated density. Of several coolings of each, the amorphous one of lowest energy was annealed by the learned potential PET-MAD. The amorphous ones were 5 from NEP89 and 1 from the NEP fitted to PBEsol. VASP, in r²SCAN+rVV10 without spin, then relaxed each glass's atoms at 0 K. Springs hindered gas molecules from forming while it was hot. The density is an input. So fast a quench leaves far more dangling bonds than a real film has, and the composition may really crystallise or unmix.", "remarks": ["Some of these results are doubtful; see the notes after them."], "cell": "Number 3 of 6. One cell's values scatter about the glass's.", "atoms_in_the_cell": {"C": 64, "H": 40, "Si": 24}, "structure": {"method": "A learned potential's quench, last relaxed in r²SCAN+rVV10 by our DFT code.", "cubic_cell_side_angstrom": 11.387, "positions_angstrom": {"C": [[9.25, 6.28, 11.24], [3.63, 0.7, 10.38], [11.16, 11.13, 9.3], [3.92, 5.8, 5.78], [2.13, 6.0, 8.14], [3.17, 0.2, 7.61], [4.03, 9.76, 0.11], [5.16, 5.1, 8.4], [0.83, 10.74, 1.96], [1.02, 9.25, 10.65], [2.38, 2.47, 1.21], [10.97, 6.7, 8.68], [0.96, 5.34, 3.47], [9.29, 4.08, 9.06], [2.94, 3.07, 9.42], [10.47, 8.14, 8.56], [0.71, 4.8, 10.42], [2.18, 8.65, 4.86], [0.84, 3.45, 7.53], [0.81, 5.3, 1.92], [1.71, 10.54, 10.6], [3.6, 11.14, 2.81], [11.08, 3.88, 5.38], [11.0, 4.79, 4.17], [0.26, 4.32, 6.55], [3.05, 10.94, 11.2], [9.94, 9.01, 4.39], [3.68, 0.73, 3.95], [8.92, 9.4, 10.49], [5.34, 8.68, 6.91], [3.38, 2.19, 3.78], [8.05, 3.64, 9.31], [2.47, 2.77, 4.86], [0.74, 2.11, 7.77], [10.38, 8.28, 5.44], [8.49, 1.6, 6.87], [10.18, 5.98, 4.64], [1.7, 8.06, 10.58], [2.43, 10.88, 6.91], [10.8, 10.97, 1.73], [5.69, 6.81, 0.11], [10.45, 0.42, 8.33], [5.79, 9.79, 7.56], [7.75, 0.57, 9.41], [10.88, 1.47, 7.47], [3.7, 5.34, 4.67], [4.78, 1.73, 4.11], [10.33, 2.56, 5.27], [4.25, 8.71, 8.93], [1.05, 0.09, 9.81], [4.21, 6.73, 0.08], [11.11, 6.97, 5.39], [1.23, 9.53, 2.44], [4.44, 7.97, 7.77], [5.52, 1.96, 8.18], [10.21, 8.82, 2.92], [5.16, 9.91, 8.87], [5.2, 3.24, 10.97], [6.39, 7.9, 11.11], [0.28, 8.36, 2.65], [9.88, 10.1, 2.19], [3.15, 3.06, 2.49], [9.89, 1.94, 6.59], [8.75, 9.78, 7.24]], "H": [[9.53, 8.05, 2.52], [5.17, 1.93, 5.11], [2.9, 2.84, 5.86], [1.54, 2.2, 4.92], [10.9, 1.82, 4.69], [9.84, 3.61, 8.24], [1.42, 6.09, 1.46], [9.44, 2.77, 4.66], [10.46, 4.25, 3.38], [5.98, 4.99, 7.67], [8.14, 9.59, 6.36], [4.12, 3.4, 2.13], [3.77, 6.72, 1.09], [3.89, 5.78, 11.0], [9.43, 9.95, 4.63], [5.61, 8.37, 5.91], [3.27, 0.38, 4.9], [8.83, 10.34, 2.1], [5.5, 1.8, 3.31], [6.24, 5.9, 0.39], [11.18, 5.59, 1.62], [7.84, 1.6, 5.99], [5.6, 5.69, 9.21], [7.49, 4.1, 10.13], [9.75, 6.51, 3.78], [0.66, 10.98, 4.99], [5.25, 2.08, 7.13], [2.96, 8.24, 5.5], [5.27, 4.22, 0.05], [7.98, 0.18, 0.76], [3.81, 8.36, 2.75], [9.93, 6.75, 0.58], [6.06, 2.63, 11.26], [9.33, 5.66, 5.25], [0.29, 7.81, 1.71], [4.15, 9.52, 1.16], [6.39, 10.58, 7.11], [4.58, 11.01, 2.36], [8.67, 5.53, 0.39], [10.47, 0.49, 1.23]], "Si": [[2.37, 0.35, 1.47], [2.07, 1.41, 8.98], [8.7, 0.06, 8.0], [4.6, 0.39, 8.86], [10.54, 9.16, 7.02], [10.67, 9.46, 9.94], [1.18, 9.94, 5.92], [1.22, 3.95, 0.63], [8.16, 7.73, 10.69], [2.46, 4.3, 3.83], [8.62, 8.53, 8.63], [3.51, 8.24, 10.58], [5.77, 9.69, 10.72], [3.55, 2.39, 11.06], [3.88, 6.22, 7.57], [1.17, 6.61, 9.64], [7.78, 10.89, 10.83], [4.77, 3.4, 9.1], [0.45, 6.11, 7.05], [2.88, 9.42, 3.26], [7.4, 2.05, 8.51], [10.27, 5.43, 9.88], [1.75, 4.28, 8.87], [1.0, 7.29, 4.08]]}}, "density": {"method": "It's an input.", "g_per_cm3": 1.67}, "pressure": {"method": "The static pressure at that density, in r²SCAN+rVV10 by our DFT code.", "known_error": "It was within 1.5 GPa of VASP's in 19 films. It depends on the quench, and isn't a prediction of a deposited film's stress.", "gpa": 0.2}, "thermal_conductivity": {"method": "Calculated by the harmonic theory of Allen and Feldman, in r²SCAN+rVV10 without spin, by our plane-wave PAW DFT code. That relaxed the cell's atoms again at its volume, to 0.003 eV/Å, and found its force constants by perturbation theory, at 500 eV and the k-point (¼, ¼, ¼). They were interpolated to 4×4×4 wavevectors. The long-ranged forces of the Born charges are left out in this cell, where the filled and empty levels at that k-point, which may be a defect's, lie within 0.5 eV, and the levels there are smeared by 0.05 eV. A mode's diffusivity sums its couplings to the others by the heat flux, and we gave that sum's delta function a Gaussian's standard deviation of 1.9 meV, which is four spacings of the lower half of the modes. The modes have Bose–Einstein statistics, and the structure is frozen at every temperature. Anharmonicity, the long free paths of sound waves, any electrons' heat and a film's interfaces are left out.", "known_error": "It failed its check, and can read far too low. For 17 films of silicon nitride, silicon and carbon at room temperature, it gave a median 0.7 of the measured value, and 0.4 to 1.0 for eight in ten. It told them apart no better than one constant does. Hydrogenated silicon came out at a third of the measured value, and a bulk diamond-like carbon at under a tenth. Three carbon films read 0.8 to 1.5 at room temperature, and 0.4 to 0.9 at 100 K.", "at_300_k_w_per_m_k": 0.548, "along_x_y_and_z_at_300_k_w_per_m_k": [0.455, 0.757, 0.431], "by_temperature_w_per_m_k": {"100 K": 0.259, "150 K": 0.371, "200 K": 0.451, "250 K": 0.507, "300 K": 0.548, "400 K": 0.6, "500 K": 0.631, "600 K": 0.65}}, "notes_on_the_results": {"remarks": ["The cells together hold free molecules, which a real film might lose: 2 CH4."]}, "run_times": ["r²SCAN+rVV10 relaxation, perturbation theory and Allen–Feldman sums in our DFT code (128 atoms): 676 s on 16 vCPUs (AMD EPYC)."]}